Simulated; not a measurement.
{"formula": "FeGe(OH)6", "space_group": "P-1", "property": "relaxed structure and ground state", "method": {"name": "B3LYP", "program": "dft", "in_general": "The crystal is relaxed with density functional theory in a plane-wave PAW code, using B3LYP, a hybrid functional that was fitted to molecules, with a fifth of exact exchange, with spin. DFT starts from a learned potential's guess (PET-MAD or PET-OMat) where that lies near the starting structure, and from the starting structure too where the guess goes far. A few collinear magnetic orders are tried wherever a moment survives, and the relaxation keeps the starting symmetry unless such an order lowers it. All this is at 0 K, for perfectly ordered crystals, without zero-point energy, spin–orbit coupling, a Hubbard U or long-range dispersion forces. Here r²SCAN relaxes each crystal first and searches its magnetic orders. B3LYP then relaxes it again on a coarser k-mesh, and its energy is corrected to the usual mesh by the change that r²SCAN shows between the two. In HSE06, where we tested it, that leaves an error of about 2 meV per atom in an insulator, and up to 20 in a metal. Where both functionals give a crystal no moments and a gap of over 0.15 eV, and r²SCAN shows that the coarser mesh displaces its structure, that is corrected in the same way.", "caveats": ["The real crystal is in P4₂/n, with its H disordered. This is an ordered model of it."]}, "structure": {"cell": {"a": 7.558, "b": 7.632, "c": 7.651, "alpha": 90.21, "beta": 90.3, "gamma": 90.16}, "sites": [["Fe", "1a", 0, 0, 0], ["Fe", "1e", 0.5, 0.5, 0], ["Fe", "1f", 0.5, 0, 0.5], ["Fe", "1g", 0, 0.5, 0.5], ["Ge", "1b", 0, 0, 0.5], ["Ge", "1c", 0, 0.5, 0], ["Ge", "1d", 0.5, 0, 0], ["Ge", "1h", 0.5, 0.5, 0.5], ["O", "2i", 0.0563, 0.4285, 0.7689], ["O", "2i", 0.0707, 0.0698, 0.73], ["O", "2i", 0.0794, 0.7328, 0.9411], ["O", "2i", 0.0831, 0.7674, 0.5481], ["O", "2i", 0.2317, 0.0634, 0.4216], ["O", "2i", 0.2345, 0.438, 0.0738], ["O", "2i", 0.2658, 0.0788, 0.0576], ["O", "2i", 0.2685, 0.4244, 0.4317], ["O", "2i", 0.4165, 0.551, 0.7313], ["O", "2i", 0.4219, 0.9448, 0.7664], ["O", "2i", 0.4317, 0.77, 0.0686], ["O", "2i", 0.439, 0.732, 0.4323], ["H", "2i", 0.0625, 0.3001, 0.7609], ["H", "2i", 0.0909, 0.737, 0.8146], ["H", "2i", 0.1949, 0.0365, 0.74], ["H", "2i", 0.2053, 0.7625, 0.5082], ["H", "2i", 0.2371, 0.0576, 0.2941], ["H", "2i", 0.2387, 0.442, 0.2019], ["H", "2i", 0.2618, 0.2074, 0.0554], ["H", "2i", 0.2636, 0.2967, 0.4386], ["H", "2i", 0.2947, 0.51, 0.7347], ["H", "2i", 0.3057, 0.7602, 0.0399], ["H", "2i", 0.4091, 0.818, 0.7615], ["H", "2i", 0.4367, 0.7363, 0.305]], "relaxed_in": "B3LYP", "starting_structure": "one from the Crystallography Open Database (Ross et al., American Mineralogist, 1988), to which we added H by geometry", "before_relaxation": {"space_group": "P1", "cell": {"a": 7.488, "b": 7.594, "c": 7.594, "alpha": 90, "beta": 90, "gamma": 90}, "sites": [["Fe", "1a", 0, 0, 0], ["Fe", "1a", 0, 0.5, 0.5], ["Fe", "1a", 0.5, 0, 0.5], ["Fe", "1a", 0.5, 0.5, 0], ["Ge", "1a", 0, 0, 0.5], ["Ge", "1a", 0, 0.5, 0], ["Ge", "1a", 0.5, 0, 0], ["Ge", "1a", 0.5, 0.5, 0.5], ["O", "1a", 0.065, 0.073, 0.268], ["O", "1a", 0.065, 0.427, 0.232], ["O", "1a", 0.083, 0.733, 0.057], ["O", "1a", 0.083, 0.767, 0.443], ["O", "1a", 0.233, 0.063, 0.579], ["O", "1a", 0.233, 0.437, 0.921], ["O", "1a", 0.267, 0.079, 0.937], ["O", "1a", 0.267, 0.421, 0.563], ["O", "1a", 0.417, 0.557, 0.267], ["O", "1a", 0.417, 0.943, 0.233], ["O", "1a", 0.435, 0.732, 0.573], ["O", "1a", 0.435, 0.768, 0.927], ["O", "1a", 0.565, 0.232, 0.073], ["O", "1a", 0.565, 0.268, 0.427], ["O", "1a", 0.583, 0.057, 0.767], ["O", "1a", 0.583, 0.443, 0.733], ["O", "1a", 0.733, 0.579, 0.437], ["O", "1a", 0.733, 0.921, 0.063], ["O", "1a", 0.767, 0.563, 0.079], ["O", "1a", 0.767, 0.937, 0.421], ["O", "1a", 0.917, 0.233, 0.557], ["O", "1a", 0.917, 0.267, 0.943], ["O", "1a", 0.935, 0.573, 0.768], ["O", "1a", 0.935, 0.927, 0.732], ["H", "1a", 0.0227, 0.1965, 0.2717], ["H", "1a", 0.098, 0.7688, 0.3135], ["H", "1a", 0.1963, 0.4359, 0.2196], ["H", "1a", 0.2124, 0.7271, 0.0308], ["H", "1a", 0.216, 0.0491, 0.7075], ["H", "1a", 0.2178, 0.462, 0.7939], ["H", "1a", 0.2824, 0.2997, 0.5176], ["H", "1a", 0.2879, 0.2068, 0.9522], ["H", "1a", 0.2896, 0.9767, 0.2244], ["H", "1a", 0.303, 0.7289, 0.5668], ["H", "1a", 0.4159, 0.6869, 0.2785], ["H", "1a", 0.4747, 0.7769, 0.803], ["H", "1a", 0.5237, 0.2194, 0.1962], ["H", "1a", 0.5886, 0.3134, 0.7201], ["H", "1a", 0.6963, 0.2832, 0.4233], ["H", "1a", 0.7091, 0.021, 0.7825], ["H", "1a", 0.7216, 0.7069, 0.4594], ["H", "1a", 0.726, 0.7974, 0.0222], ["H", "1a", 0.7762, 0.9521, 0.2918], ["H", "1a", 0.7836, 0.5463, 0.2072], ["H", "1a", 0.7914, 0.2798, 0.9815], ["H", "1a", 0.8034, 0.5682, 0.7798], ["H", "1a", 0.9015, 0.2142, 0.6851], ["H", "1a", 0.9726, 0.8023, 0.7243]]}}, "values": {"volume_Å3_per_atom": 7.88, "density_g_per_cm3": 3.47, "formation_energy_eV_per_atom": -1.258, "band_gap_eV": 3.5, "least_direct_gap_eV": 3.58, "magnetic_order": "ferrimagnetic", "net_spin_moment_μB_per_formula_unit": 2.0, "largest_atomic_spin_moment_μB": 3.51}, "notes_on_the_results": {"notes": ["Relaxed FeGe(OH)₆: space group P-1, 56 atoms in the primitive cell, 7.88 Å³ per atom, 3.47 g/cm³", "The crystal began in space group P1 with 56 atoms in the primitive cell, and ended within 0.03 Å of this higher symmetry.", "Neighbours: Fe1, Fe2, Fe3 and Fe4 have 6 O at 2.14 to 2.20 Å [FeO₆ octahedron, angles 84 to 96°]. Ge1, Ge2, Ge3 and Ge4 have 6 O at 1.90 to 1.93 Å [GeO₆ octahedron]. O1, O2, O3, O4, O5, O6, O7, O8, O9, O10, O11 and O12 have 1 H at 0.97 to 0.98 Å, 1 Ge at 1.90 to 1.93 Å and 1 Fe at 2.14 to 2.20 Å (Ge–O–Fe 135 to 140°). H1, H3, H4, H5, H6, H7, H8, H9, H10 and H12 have 1 O at 0.97 to 0.98 Å, and face 1 O at 1.77 to 1.92 Å (O–H···O 169 to 176°). H2 and H11 have 1 O at 0.97 Å, and face 1 O at 2.05 Å (O–H···O 172°). The shortest Fe–Ge distance is 3.78 Å.", "DFT ends in this structure both from the starting structure and from a learned potential's guess. Those two relaxations were in r²SCAN, from whose result B3LYP went on.", "Formation energy: −1.258 eV per atom, from ferromagnetic bcc Fe (space group Im-3m), Ge (space group Fd-3m), O₂ molecules and H₂ molecules.", "Magnetism: undecided, since a doubled cell would be over our limit of 80 atoms, and so no order that alternates from cell to cell was tried. The results here are for the lowest order that was found without doubling the cell, which is ferrimagnetic, with a net moment of 2.00 μB per formula unit (μ₀M = 0.211 T). There too, the lowest states are too close to rank with confidence. That doubt is from r²SCAN's search. Spins are opposed in all of the Fe1–Fe3 pairs at 5.36 Å and in none of the Fe2–Fe4 pairs at 5.36 Å. The moments within atomic spheres, whose radii are about 0.4 of each atom's shortest bond and so grow with it, are Fe4 3.51, Fe1 −3.49, Fe2 3.50, Fe3 3.51 μB. r²SCAN searched the magnetic orders from nine collinear starts, and its best with opposed spins was then relaxed in B3LYP, as were parallel spins. In B3LYP it lies 0.8 meV per Fe below them, which is too little to rank them. The order that can't be ranked against this one has a net moment. In r²SCAN itself, the best order with opposed spins lies 0.6 meV per Fe below parallel spins.", "r²SCAN had relaxed the crystal to 7.53 Å³ per atom.", "The first relaxation, in r²SCAN, raised the symmetry, so B3LYP was also started from the starting structure. That start ended within 4 meV per atom of the first, which is too near to rank them on these k-meshes. The first one's result is given.", "Band gap (B3LYP): 3.50 eV, from the top of the valence bands at Γ in the minority spin to the bottom of the conduction bands at Γ in the other. The least direct gap within one spin is 3.58 eV, at Γ. On this structure r²SCAN's gap is 1.14 eV, and its least direct gap within one spin is 1.21 eV."]}, "run_times": {"this_calculation": ["The learned potential PET-OMat, first guess at the structure, which DFT may not use (56 atoms): 25 s on 4 vCPUs (AMD EPYC).", "r²SCAN single point, 33 runs (56 atoms): from 8 s (36 k-points, light settings) to 6.9 min (96 k-points, spin-polarised) on 16 vCPUs, summing to 55 min.", "r²SCAN relaxation, 4 runs (56 atoms, spin-polarised): from 2.4 min (3×3×3 k-mesh, 6 steps) to 5.6 min (48 k-points, 8 steps) on 16 vCPUs, summing to 13 min.", "B3LYP single point, 5 runs (56 atoms, 16 k-points, spin-polarised): 3.9 to 7.5 min each on 16 vCPUs, summing to 28 min.", "PBEsol+U single point, 8 runs (56 atoms, 8 k-points, spin-polarised): 23 to 49 s each on 4 vCPUs, summing to 4.8 min.", "PBEsol+U search for the lowest filling of the orbitals, 4 runs (56 atoms, 8 k-points, spin-polarised, light settings): 3.5 to 6.1 min each on 4 vCPUs, summing to 18 min.", "B3LYP single point, 4 runs (56 atoms, 16 k-points, spin-polarised): 32 to 78 min each on 16 vCPUs (Intel Xeon), summing to 3.7 h.", "B3LYP relaxation, 4 runs (56 atoms, 16 k-points, spin-polarised): from 13 min (7 steps) to 23 min (8 steps) on 16 vCPUs, summing to 66 min.", "r²SCAN single point with band energies, 2 runs (56 atoms, 96 k-points, spin-polarised): 4.3 min (bands at 29 k-points) and 4.6 min (bands at 69 k-points) on 16 vCPUs (Intel Xeon).", "Together these used 106 vCPU-hours."]}}